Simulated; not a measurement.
{"formula": "PdCuAu", "space_group": "I4mm", "property": "Bader charges", "method": {"name": "r²SCAN, with Bader's analysis of the density", "program": "our DFT code", "known_error": "In our tests on over 100 crystals, our DFT code's and VASP's mean charges of an element differed by 0.01 e in the median, and by about 0.3 e at most, in perchlorates, where our DFT code's match a calculation with all the electrons."}, "notes": ["A Bader charge is not an oxidation state: in a salt it's usually smaller, and in an alloy it also counts how the atoms share the space.", "Our own script averages the atoms' charges, and gives any maximum of the density on a bond between two like atoms of a non-metal or metalloid to those atoms.", "Electrons between the atoms, as in an electride, count as an atom's unless the density has a maximum there.", "The values leave out spin–orbit coupling."], "values": {"mean_charges_e": {"Pd": -0.12, "Cu": 0.33, "Au": -0.21}, "mean_basin_volumes_Å3": {"Pd": 15.5, "Cu": 10.8, "Au": 17.5}}, "structure": {"cell": {"a": 2.904, "c": 10.394}, "sites": [["Pd", "2a", 0, 0, 0], ["Cu", "2a", 0, 0, 0.3491], ["Au", "2a", 0, 0, 0.688]], "relaxed_in": "r²SCAN", "starting_structure": "a calculated one from the Alexandria database"}, "ground_state": {"method": "r²SCAN", "program": "our DFT code", "energy_above_hull_meV_per_atom": 20, "magnetic_order": "none"}, "run_times": {"this_property": ["Our DFT code, r²SCAN single point with Bader charges (3 atoms, 6,561 k-points): 29 s on 4 vCPUs (AMD EPYC)."]}}